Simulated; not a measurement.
{"defect": "one of the stack's own Si–Si bonds", "passivant": "H", "place": "0.7 Å into the Si₀.₅Ge₀.₅ from interface 2, relaxed Si₀.₅Ge₀.₅(001) under SiO₂", "stack": "SiO₂ on relaxed Si₀.₅Ge₀.₅(001)", "series": ["the passivants of one bond (at Si2–Si7, one of the stack's own Si–Si bonds) in a stack of SiO₂ on relaxed Si₀.₅Ge₀.₅(001), by the passivant"], "model": "The clean cell has 212 atoms and is 11.1 × 11.1 Å in the plane. It repeats 18 Å of Si₀.₅Ge₀.₅ and 12 Å of amorphous SiO₂, with no vacuum. In the plane the Si₀.₅Ge₀.₅ has r²SCAN's lattice constant (a = 5.550 Å). The alloy is ordered, but its atoms that bond to the film's anions are all Si, and those that bear H are Ge. Its band edges are those of a 16-atom cell, which in r²SCAN lay within 0.06 eV (about 10% of the gap) of the mean of six random 64-atom ones. The film is one small, fully bonded network of about 2.2 g/cm³, which stands in for the glass. The channel's atoms with one, two and three bonds to O number 5, 2 and 1 at interface 1, and 4, 3 and 2 at interface 2. The cell is one of 48 networks that were annealed by switching bonds under a model of springs, with four H atoms on chosen sorts of site. The learned potential PET-MAD relaxed the lowest, and r²SCAN chose among eight for a low energy, a clean gap, a small field in the channel and a usual density. The cell was aged until 47 anneals and pushes with PET-MAD proposed nothing that r²SCAN put 0.01 eV lower. r²SCAN then relaxed its atoms and its period. A real interface has many local structures, and this is only one.", "method": "Plane-wave PAW DFT in our DFT code, with waves that fade out about a cutoff of 510 eV and end at 561, the one k-point (¼, ¼, ¼) and 0.01 eV of Gaussian smearing. The meta-GGA r²SCAN and the screened hybrid HSE06 each relaxed all the atoms, at a fixed lattice. The learned potential PET-MAD, which knows no charge, relaxed 44 starts of the bare defect and 50 with the passivant, and proposed their forms. Rough neutral single points, and then the relaxed states' orbitals, suggested which charges could be stable with the Fermi level between about -1.6 and 2.5 eV on HSE06's scale below. No charge past ±4 was tried, nor past ±2 in a cell that differs from the clean one only by an O atom or an added H. r²SCAN relaxed the likeliest forms, and any that were built by rule, with the charge +2, +1 or 0 when bare and +1, 0 or −1 with the passivant. In each charge that the bare defect or the passivated one held, it also relaxed any new form among the lowest two that another learned potential found from those forms and 32 or more distortions. For the bare and the passivated defect that search had two rounds, whose starts and forms are counted together, repeats included. The second had more and other distortions, and handed up to twice as many forms to r²SCAN. HSE06 relaxed the lowest of them, and further starts. Each charge's lowest state was then solved again with a free spin and a search for lower electronic states. A charge counts only if it stays at the defect, and its periodic images are removed by this study's own solution of Komsa and Pasquarello's model for layered dielectrics. The single points are only of the charges that HSE06 holds. So small a cell can't show a shallow level. A layer's band edges are calculated apart, in the same functional on a k-mesh, and lined up by the potential at its inner atoms. They are the bulk material's, and lack a thin layer's confinement, though a monolayer's are those of the lone sheet. A crystal's have r²SCAN's shift from spin–orbit coupling, which nothing else has, and a glass's lie in the tails of its bands. No energy has vibrations or temperature.", "known_errors": "Against 10 measured activation energies of H₂'s reaction with dangling bonds and of the H's loss, with zero-point terms, HSE06 was 0.35 eV off on average (16% of their size). That missed our marks, but beat predicting no change between like cases. The others' mean misses were: HISS 0.36 eV (17%), r²SCAN 0.39 eV (18%). At the Si and Ge of a channel, its barriers counted from H₂ in the gas were on average 0.33 eV too low (21%), and its energies to free an H atom 0.48 eV too high (18%). Some of the measured barriers count from H₂ dissolved in the oxide, which could move that first error by 0.1 eV (6%) either way. Those are all in Si, SiGe, SiC or SiO₂, and no other material's, passivant's or step's energy was checked. r²SCAN's anharmonic X–H stretches were on average 2.6% from 12 measured ones, some of them on free surfaces. That failed our check, as it did no better between like cases than predicting no change. Against 10 measured levels of dangling bonds at Si and SiC under SiO₂, HSE06 was 0.58 eV off on average (28% of the gap). That failed our check, as it did no better between like cases than predicting no change. On Si its +1/0 levels were on average 0.31 eV too low (28%), and its 0/−1 levels 0.13 eV too high (12%). On SiC those of a C adatom over a second-layer C, which may not be the measured centre, were 2.01 eV too high (62%). Against 46 measured levels of main-group defects in bulk crystals, placed in the middle of such stacks' channels, HSE06 gave a value for 43, and was 0.13 eV off on average (7% of the gap). That missed our marks, but beat predicting no change between like cases. Against 24 measured levels of transition metals placed likewise, HSE06 was 0.18 eV off on average (13% of the gap). That passed our check. Against 9 measured levels in insulators, which are less surely assigned, HSE06 gave a value for 7, and was 0.54 eV off on average (8% of the insulator's calculated gap), mostly too low. That missed our marks, but beat predicting no change between like cases. Against 36 measured valence offsets at insulators, HSE06 was 0.73 eV off on average (36% of their size), mostly too low. That missed our marks, but beat predicting no change between like cases. HSE06's isotropic hyperfine couplings were a median of 22% from 9 measured ones. That missed our marks, but beat predicting no change between like cases. This stack's HSE06 barrier for electrons from Si₀.₅Ge₀.₅ into amorphous SiO₂, as a mean over its interfaces, is 0.82 eV (27%) under one laboratory's measurement. A 4×4 k-mesh moved r²SCAN's formation energies of seven defects by up to 0.03 eV (about 1%) in a stack on Si that is 12 Å wide, and a Si vacancy's by 0.18 eV (about 5%) in one of 11 Å. The search for forms had one round unless the method says two, and it can miss a lower one, above all in a glass. After one round, a harder search put some charge over 0.1 eV lower in r²SCAN in 18 of 70 random defects, by 0.55 eV on average (19% of those formation energies) and up to 1.3. After two, a third round did so in 8 of 50 others, by 0.47 eV on average (23% of those formation energies) and up to 1.0. A state with fewer than two unpaired electrons had our DFT code's light search for lower electronic states, and its standard one lowered none of 180 such states. In 139 defects, VASP's r²SCAN levels on the same structures differed by 0.02 eV on average (0.8% of the first layer's HSE06 gap). In 73 cases drawn at random, a wider search from another seed found a passivated form over 0.1 eV lower in r²SCAN for 21, by up to 3.44 eV (74% of its binding energy). In 69 cases, VASP's r²SCAN binding energy on the same structures differed by 0.03 eV on average (0.5%).", "notes": ["In HSE06's charge −1 the passivant has left the defect's own atoms, and bonds to Si12.", "The lone interstitial: In HSE06's charge +1 it brings the new bonds Si53–H213 and Si62–H213. In HSE06's charge −1 it brings the new bond Si53–H213.", "Bare: Other charges were tried only in r²SCAN, which gave none that HSE06 took up. This cell can't show a shallow level."], "conventions": "Edges, levels and orbitals count from each functional's own valence edge of Si₀.₅Ge₀.₅, where that layer comes nearest to the bare defect, though a lone interstitial inside that layer counts from the edge at its own place. A built-in field makes that edge vary with depth, which moves any energy that changes the charge. A binding energy is what it takes to remove the passivant, and a reaction energy is negative where passivation gives energy off. An energy at an edge or at mid-gap has the Fermi level there in Si₀.₅Ge₀.₅, and each defect in its lowest held charge. Atoms keep their numbers in the clean stack, added ones follow those, and z runs across the layers. Each near atom is at its periodic image nearest the defect, so a bond may cross the cell's edge. An IAO charge is an atom's charge in our DFT code's intrinsic atomic orbitals.", "band_edges_eV": {"HSE06": {"Si₀.₅Ge₀.₅": {"valence": 0.0, "conduction": 0.93}, "amorphous SiO₂": {"valence": -4.26, "conduction": 3.21}}, "HISS": {"Si₀.₅Ge₀.₅": {"valence": 0.0, "conduction": 1.18}, "amorphous SiO₂": {"valence": -4.79, "conduction": 3.76}}, "TASK": {"Si₀.₅Ge₀.₅": {"valence": 0.0, "conduction": 0.9}, "amorphous SiO₂": {"valence": -4.02, "conduction": 4.48}}, "r²SCAN": {"Si₀.₅Ge₀.₅": {"valence": 0.0, "conduction": 0.6}, "amorphous SiO₂": {"valence": -3.64, "conduction": 2.73}}, "G₀W₀ from HSE06, in the bulk crystal, on HSE06's scale, with no like correction to the defect's levels": {"known_error": "G₀W₀'s edges aren't shown to be better than the hybrids'. It has no vertex terms or vibrations, its gap of Si is 1.41 eV, or 26% over the 1.12 measured at room temperature, and a start from r²SCAN made seven crystals' gaps 6 to 15% narrower.", "Si₀.₅Ge₀.₅": {"valence": -0.55, "conduction": 0.62}}}, "binding_energy_eV": {"against a free H atom": {"with both in charge 0": {"HSE06": 1.15, "HISS": 1.22, "r²SCAN": 1.34}, "at the valence edge": {"HSE06": 1.7, "HISS": 1.89, "r²SCAN": 1.64}, "at mid-gap": {"HSE06": 1.24, "HISS": 1.3, "r²SCAN": 1.34}, "at the conduction edge": {"HSE06": 1.57, "HISS": 1.54, "r²SCAN": 1.62}}, "against interstitial H, as found at one place 8.6 Å into the Si₀.₅Ge₀.₅": {"at the valence edge, where HSE06 gives that the charge +1": {"HSE06": 0.55, "r²SCAN": 0.56}, "at mid-gap, where HSE06 gives that the charge −1": {"HSE06": 0.36, "r²SCAN": 0.33}, "at the conduction edge, where HSE06 gives that the charge −1": {"HSE06": 0.23, "r²SCAN": 0.31}}}, "reaction_energy_at_mid-gap_eV": {"exchanging atoms with H₂ molecules": {"HSE06": 1.03, "HISS": 0.96, "r²SCAN": 0.99}}, "effect on the gap of Si₀.₅Ge₀.₅": {"bare, it is neutral across the gap; with the passivant, it has a deep level in the gap": ["HSE06", "HISS", "TASK", "r²SCAN"]}, "lowest_held_charges_as_the_Fermi_level_rises_through_that_gap": {"bare": {"HSE06": ["0"], "HISS": ["0"], "TASK": ["0"], "r²SCAN": ["0"]}, "passivated": {"HSE06": ["+1", "−1"], "HISS": ["+1", "0", "−1"], "TASK": ["+1", "0", "−1"], "r²SCAN": ["+1", "0", "−1"]}}, "charge_transition_levels_eV": {"bare": "No deep level was found.", "passivated": {"+1/0, which are never the lowest together in HSE06": {"HSE06": 0.56, "HISS": 0.67, "TASK": 0.33, "r²SCAN": 0.29}, "+1/−1": {"HSE06": 0.53, "HISS": 0.77, "TASK": 0.38, "r²SCAN": 0.31}, "0/−1, which are never the lowest together in HSE06": {"HSE06": 0.5, "HISS": 0.86, "TASK": 0.44, "r²SCAN": 0.32}}}, "agreement_of_the_functionals": {"spread_of_the_binding_energy_at_mid-gap": "0.10 eV, or 8% of HSE06's binding energy", "all_give_the_reaction_with_the_elements_one_sign": true}, "bare_at_mid-gap_in_HSE06": [{"charge": "0", "net_spin_moment_mu_B": 0, "atoms": [{"atom": "Si2", "bonds_angstrom": {"O168": 1.658, "Si12": 2.384, "Ge13": 2.402, "Si7": 2.441}, "bond_angles_degrees": [99.6, 109.8, 110.7, 110.9, 111.4, 113.6], "iao_charge": 0.56, "iao_charge_in_the_clean_stack": 0.56}, {"atom": "Si7", "bonds_angstrom": {"O180": 1.681, "Si16": 2.325, "Si15": 2.349, "Si2": 2.441}, "bond_angles_degrees": [100.5, 105.7, 106.1, 107.1, 111.7, 125.4], "iao_charge": 0.49, "iao_charge_in_the_clean_stack": 0.49}], "distances_across_the_defect_angstrom": {"Si2–Si7": 2.44}, "largest_move_of_a_host_atom_angstrom": {"within 5 Å": 0.0, "beyond": 0.0}, "included_correction_for_periodic_images_eV": 0.0}], "passivated_in_HSE06": [{"charge": "+1", "net_spin_moment_mu_B": 0, "atoms": [{"atom": "H213", "bonds_angstrom": {"Si7": 1.649, "Si2": 1.656}, "bond_angles_degrees": [165.6], "iao_charge": -0.18}, {"atom": "Si2", "bonds_angstrom": {"O168": 1.62, "H213": 1.656, "Si12": 2.362, "Ge13": 2.387}, "bond_angles_degrees": [95.1, 95.3, 101.6, 117.5, 118.5, 119.2], "iao_charge": 0.81, "iao_charge_in_the_clean_stack": 0.56}, {"atom": "Si7", "bonds_angstrom": {"O180": 1.64, "H213": 1.649, "Si16": 2.28, "Si15": 2.346}, "bond_angles_degrees": [89.7, 99.6, 106.7, 109.0, 113.1, 131.8], "iao_charge": 0.77, "iao_charge_in_the_clean_stack": 0.49}], "distances_across_the_defect_angstrom": {"Si2–Si7": 3.28}, "new_bonds_angstrom": {"Si2–H213": 1.66, "Si7–H213": 1.65}, "broken_bonds_angstrom": {"Si2–Si7": 3.28}, "largest_move_of_a_host_atom_angstrom": {"within 5 Å": 0.43, "beyond": 0.07}, "localised_orbitals": [{"eV": 0.9, "spin": "both", "filling": 0.0, "share_on_the_near_atoms": 0.52, "largest_shares": {"Si2": 0.11, "Si7": 0.1, "H213": 0.08, "Si15": 0.05}}], "included_correction_for_periodic_images_eV": 0.05, "near_atoms_angstrom": {"H213": [-0.23, -0.12, 0.16], "Si7": [1.18, 0.74, 0.13], "Si2": [-1.4, -1.28, 0.06], "O180": [1.67, 0.42, -1.4], "O168": [-1.56, -1.46, -1.54], "Si15": [0.06, 2.58, 1.06], "Si16": [2.53, -0.18, 1.72], "Si126": [2.12, -1.03, -2.06], "Ge13": [-0.14, -2.94, 1.23], "O161": [0.79, -1.67, -2.68], "Ge20": [-1.55, 1.37, 2.52], "Si12": [-3.04, -0.05, 1.23], "Si138": [-0.75, -1.27, -2.95], "O111": [-0.43, 3.37, -0.29], "Si21": [1.12, -1.62, 2.84], "O157": [2.71, -1.97, -0.87], "O194": [-0.94, 0.27, -3.38], "Si6": [3.78, -1.37, 0.23], "O163": [4.64, -0.26, -0.57], "O172": [4.33, 1.67, -2.33], "O207": [3.48, 3.88, -1.25]}}, {"charge": "0", "net_spin_moment_mu_B": 1, "atoms": [{"atom": "H213", "bonds_angstrom": {"Si2": 1.498}, "iao_charge": -0.15}, {"atom": "Si2", "bonds_angstrom": {"H213": 1.498, "O168": 1.649, "Si12": 2.353, "Ge13": 2.397}, "bond_angles_degrees": [98.4, 102.5, 105.8, 113.5, 114.8, 118.7], "iao_charge": 0.7, "iao_charge_in_the_clean_stack": 0.56}, {"atom": "Si7", "bonds_angstrom": {"O180": 1.66, "Si16": 2.275, "Si15": 2.338}, "bond_angles_degrees": [104.9, 112.8, 128.2], "iao_charge": 0.53, "iao_charge_in_the_clean_stack": 0.49}], "distances_across_the_defect_angstrom": {"Si2–Si7": 3.92}, "new_bonds_angstrom": {"Si2–H213": 1.5}, "broken_bonds_angstrom": {"Si2–Si7": 3.92}, "largest_move_of_a_host_atom_angstrom": {"within 5 Å": 1.17, "beyond": 0.11}, "hirshfeld_spins": {"Si7": 0.5, "Si15": 0.09}, "hyperfine_couplings_MHz": [{"atom": "Si7", "isotope": "Si-29", "isotropic": -418.3, "principal_values": [-536.5, -361.6, -356.6]}, {"atom": "Si15", "isotope": "Si-29", "isotropic": -70.1, "principal_values": [-86.5, -65.2, -58.7]}, {"atom": "O180", "isotope": "O-17", "isotropic": -38.4, "principal_values": [-52.7, -31.5, -30.9]}, {"atom": "Si21", "isotope": "Si-29", "isotropic": -27.9, "principal_values": [-37.4, -23.5, -22.7]}], "localised_orbitals": [{"eV": -0.35, "spin": "up", "filling": 1.0, "share_on_the_near_atoms": 0.64, "largest_shares": {"Si7": 0.31, "Si15": 0.07, "Ge20": 0.05}}], "included_correction_for_periodic_images_eV": 0.0}, {"charge": "−1", "net_spin_moment_mu_B": 0, "atoms": [{"atom": "H213", "bonds_angstrom": {"Si12": 1.531}, "iao_charge": -0.17}, {"atom": "Si2", "bonds_angstrom": {"O168": 1.668, "Si12": 2.369, "Ge13": 2.399, "Si7": 2.423}, "bond_angles_degrees": [100.4, 105.5, 108.6, 109.7, 111.2, 121.0], "iao_charge": 0.52, "iao_charge_in_the_clean_stack": 0.56}, {"atom": "Si7", "bonds_angstrom": {"O180": 1.69, "Si16": 2.326, "Si15": 2.357, "Si2": 2.423}, "bond_angles_degrees": [100.9, 104.9, 106.0, 106.3, 111.2, 127.3], "iao_charge": 0.48, "iao_charge_in_the_clean_stack": 0.49}], "distances_across_the_defect_angstrom": {"Si2–Si7": 2.42}, "new_bonds_angstrom": {"Si12–H213": 1.53}, "largest_move_of_a_host_atom_angstrom": {"within 5 Å": 0.54, "beyond": 0.1}, "included_correction_for_periodic_images_eV": 0.02}], "hydrogen's_vibrations_in_r²SCAN": {"charge": "+1", "harmonic_modes_of_its_H_with_all_other_atoms_held_per_cm": [596, 820, 1691], "their_zero_point_energy_eV": {"H": 0.193, "D": 0.136}}, "higher_forms_with_the_passivant": {"charge +1": {"r²SCAN": [{"eV_higher": 0.36, "net_spin_moment_mu_B": 0, "new_bonds_angstrom": {"Si7–H213": 1.6, "Si15–H213": 1.64}, "broken_bonds_angstrom": {"Si7–Si15": 2.97}}, {"eV_higher": 0.41, "net_spin_moment_mu_B": 0, "new_bonds_angstrom": {"Si2–H213": 1.62, "Si12–H213": 1.63}, "broken_bonds_angstrom": {"Si2–Si12": 3.14}}, {"eV_higher": 0.46, "net_spin_moment_mu_B": 0, "new_bonds_angstrom": {"O180–H213": 0.99}}, {"eV_higher": 0.55, "net_spin_moment_mu_B": 0, "new_bonds_angstrom": {"Si7–H213": 1.48}, "broken_bonds_angstrom": {"Si2–Si7": 4.26}}, {"eV_higher": 0.61, "net_spin_moment_mu_B": 0, "new_bonds_angstrom": {"O180–H213": 0.98}}, {"eV_higher": 0.67, "net_spin_moment_mu_B": 0, "new_bonds_angstrom": {"Si2–H213": 1.48}, "broken_bonds_angstrom": {"Si2–Si7": 4.22}}, {"eV_higher": 0.72, "net_spin_moment_mu_B": 0, "new_bonds_angstrom": {"O111–H213": 0.97}}]}, "charge 0": {"HSE06": [{"eV_higher": 0.27, "net_spin_moment_mu_B": 1, "new_bonds_angstrom": {"Si12–H213": 1.52}, "broken_bonds_angstrom": {"Si12–Ge20": 2.89}}], "r²SCAN": [{"eV_higher": 0.07, "net_spin_moment_mu_B": 1, "new_bonds_angstrom": {"Si2–H213": 1.48}, "broken_bonds_angstrom": {"Si2–Si7": 3.74}}, {"eV_higher": 0.26, "net_spin_moment_mu_B": 1, "new_bonds_angstrom": {"Si2–H213": 1.67, "Si7–H213": 1.69}, "broken_bonds_angstrom": {"Si2–Si7": 3.34}}, {"eV_higher": 0.35, "net_spin_moment_mu_B": 1, "new_bonds_angstrom": {"O180–H213": 0.97}, "broken_bonds_angstrom": {"Si7–O180": 2.79}}]}, "charge −1": {"HSE06": [{"eV_higher": 0.08, "net_spin_moment_mu_B": 0, "new_bonds_angstrom": {"Si2–H213": 1.5}, "broken_bonds_angstrom": {"Si2–Si7": 3.28}}], "r²SCAN": [{"eV_higher": 0.06, "net_spin_moment_mu_B": 0, "new_bonds_angstrom": {"Si2–H213": 1.54}}, {"eV_higher": 0.19, "net_spin_moment_mu_B": 0, "new_bonds_angstrom": {"Si2–H213": 1.49}, "broken_bonds_angstrom": {"Si2–Si7": 4.26}}, {"eV_higher": 0.24, "net_spin_moment_mu_B": 0, "new_bonds_angstrom": {"Si7–H213": 1.48}, "broken_bonds_angstrom": {"Si2–Si7": 4.98}}, {"eV_higher": 0.3, "net_spin_moment_mu_B": 0, "new_bonds_angstrom": {"O180–H213": 0.99}, "broken_bonds_angstrom": {"Si7–O180": 3.15}}, {"eV_higher": 0.33, "net_spin_moment_mu_B": 0, "new_bonds_angstrom": {"Si7–H213": 1.48}, "broken_bonds_angstrom": {"Si2–Si7": 4.28}}, {"eV_higher": 0.78, "net_spin_moment_mu_B": 0, "new_bonds_angstrom": {"Si2–H213": 1.68, "Si7–H213": 1.68}, "broken_bonds_angstrom": {"Si2–Si7": 3.34}}]}}, "run_times": ["r²SCAN relaxation in our DFT code, 32 runs (212 to 213 atoms): 49 to 911 s each on 16 vCPUs (AMD EPYC, AMD EPYC 9755, Intel Xeon, Intel Xeon 6975P-C).", "search of the defect's forms with the learned potential PET-MAD, 6 runs (212 to 213 atoms): 169 to 356 s each on 16 vCPUs (AMD EPYC, Intel Xeon).", "r²SCAN single point with a search for lower states in our DFT code, 5 runs (212 to 213 atoms): 140 to 261 s each on 16 vCPUs (AMD EPYC, Intel Xeon).", "r²SCAN rough single points on the proposed forms in our DFT code, 12 runs (212 to 213 atoms): 27 to 303 s each on 16 vCPUs (AMD EPYC, AMD EPYC 9755, Intel Xeon, Intel Xeon 6975P-C).", "relaxations with a learned potential, and not DFT, 15 runs (212 to 213 atoms): 4 to 11 s each on one shared H100.", "HSE06 relaxation in our DFT code, 8 runs (212 to 213 atoms): 324 to 1,561 s each on 16 vCPUs (AMD EPYC, Intel Xeon).", "HSE06 single point with a search for lower states in our DFT code, 7 runs (212 to 213 atoms): 33 to 38 s each on one H100.", "HSE06 single point with a search for lower states in our DFT code (212 atoms): 656 s on 32 vCPUs (Intel Xeon).", "HISS single point with a search for lower states in our DFT code (212 atoms): 631 s on 32 vCPUs (AMD EPYC).", "HISS single point with a search for lower states in our DFT code (212 atoms): 56 s on one H200.", "TASK single point with a search for lower states in our DFT code, 2 runs (212 atoms): 108 to 552 s each on 16 vCPUs (AMD EPYC, Intel Xeon).", "r²SCAN relaxation in our DFT code, 31 runs (213 atoms): 10 to 22 s each on one H100.", "r²SCAN single point with a search for lower states in our DFT code, 3 runs (213 atoms): 11 to 13 s each on one H100.", "HSE06 relaxation in our DFT code, 5 runs (213 atoms): 14 to 26 s each on one H100.", "HISS single point with a search for lower states in our DFT code, 3 runs (213 atoms): 47 to 49 s each on one H100.", "TASK single point with a search for lower states in our DFT code, 3 runs (213 atoms): 12 to 14 s each on one H100.", "r²SCAN displacements of hydrogen in our DFT code (213 atoms): 283 s on 16 vCPUs (AMD EPYC 9755)."]}